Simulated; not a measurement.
{"formula": "Rb2CuTaS4", "space_group": "Fddd", "property": "Seebeck coefficient against doping and temperature", "of": {"carriers": "holes"}, "method": {"name": "Boltzmann equation at a constant relaxation time, on r²SCAN's bands with spin–orbit coupling and without rVV10", "program": "The DFT code and BoltzTraP2 26.3.1", "known_error": "In our only tests with gaps over 1 eV in r²SCAN, on three oxides and TiCoSb, whose gaps reach 2.2 eV, it fell short of all 14 measured coefficients, typically by a third. Our checks add no k-points between the lines that a note describes, so a value can occasionally be off by several times what they show, above all where many bands cross near an edge, as in a supercell."}, "notes": ["Each mass is that of one parabolic band with as many holes and the same conductivity or Seebeck coefficient.", "While one sign of carrier conducts, the coefficient depends on how the relaxation time changes with energy, and not on its length. The second set of values has scattering in proportion to the density of states, which in doped crystals missed measurements by more, nearly always falling short, and sometimes had the wrong sign.", "Doping only moves the Fermi level in the static crystal's bands, which is crude at 10²¹ per cm³. Phonon drag and polarons are left out, and whether the crystal can be so doped or so heated isn't calculated.", "The remaining notes are on the crystal's structure and ground state.", "r²SCAN+rVV10 puts Cu's and Ag's filled d levels too high, so such a compound's gap is typically 0.6 to 1.1 eV too narrow, and can close."], "caution": "Some of these results are doubtful; see the notes after them.", "structure": {"origin_choice": 2, "cell": {"a": 5.555, "b": 13.391, "c": 23.633}, "sites": [["Rb", "16g", 0.125, 0.125, 0.4467], ["Cu", "8a", 0.125, 0.125, 0.125], ["Ta", "8b", 0.125, 0.125, 0.625], ["S", "32h", 0.1182, 0.2771, 0.9296]], "relaxed_in": "r²SCAN+rVV10", "starting_structure": "a measured one from the Crystallography Open Database"}, "values": {"net_doping_per_cm3": [1e+18, 1e+19, 1e+20, 1e+21], "seebeck_coefficient_microvolt_per_K": {"300 K": [722, 523, 326, 135], "600 K": [785, 586, 388, 191], "900 K": [813, 615, 416, 217]}, "seebeck_coefficient_with_scattering_by_density_of_states_microvolt_per_K": {"300 K": [701, 503, 306, 121], "600 K": [765, 567, 369, 172], "900 K": [798, 600, 402, 204]}, "seebeck_coefficient_by_axis_microvolt_per_K": {"a": {"300 K": [731, 532, 335, 141], "600 K": [790, 592, 393, 196], "900 K": [817, 619, 420, 220]}, "b": {"300 K": [670, 471, 272, 76], "600 K": [730, 532, 334, 138], "900 K": [765, 566, 368, 170]}, "c": {"300 K": [719, 521, 326, 163], "600 K": [814, 615, 417, 223], "900 K": [836, 638, 439, 239]}}, "conductivity_over_relaxation_time_1e18_per_ohm_m_s": {"300 K": [0.0089, 0.089, 0.88, 8.2], "600 K": [0.0076, 0.076, 0.75, 7.1], "900 K": [0.0065, 0.065, 0.64, 6.1]}, "conductivity_over_relaxation_time_by_axis_1e18_per_ohm_m_s": {"a": {"300 K": [0.023, 0.23, 2.2, 22], "600 K": [0.02, 0.2, 2.0, 19], "900 K": [0.018, 0.18, 1.8, 17]}, "b": {"300 K": [0.0039, 0.039, 0.38, 2.5], "600 K": [0.0022, 0.021, 0.21, 1.7], "900 K": [0.0014, 0.014, 0.14, 1.2]}, "c": {"300 K": [0.00024, 0.0024, 0.024, 0.21], "600 K": [0.00024, 0.0024, 0.024, 0.24], "900 K": [0.00023, 0.0023, 0.023, 0.23]}}, "fermi_level_below_the_valence_band_top_eV": {"300 K": [-0.16, -0.1, -0.04, 0.04], "600 K": [-0.37, -0.25, -0.13, 0.01], "900 K": [-0.59, -0.41, -0.23, -0.04]}, "conductivity_mass_in_electron_masses": {"300 K": [3.2, 3.2, 3.2, 3.4], "600 K": [3.7, 3.7, 3.8, 4.0], "900 K": [4.4, 4.4, 4.4, 4.6]}, "seebeck_mass_in_electron_masses": {"300 K": [5.9, 5.9, 5.8, 5.3], "600 K": [4.8, 4.8, 4.7, 4.5], "900 K": [4.0, 4.0, 3.9, 3.7]}, "highest_power_factor_over_relaxation_time_1e10_W_per_m_K2_s": {"300 K": 16, "600 K": 26, "900 K": 29}, "doping_at_that_power_factor_per_cm3": {"300 K": 6e+20, "600 K": 1e+21, "900 K": 1e+21}, "seebeck_coefficient_at_that_power_factor_microvolt_per_K": {"300 K": 172, "600 K": 191, "900 K": 217}, "gap_of_these_bands_eV": 2.57}, "ground_state": {"method": "r²SCAN+rVV10", "program": "dft", "energy_above_hull_meV_per_atom": 0, "magnetic_order": "none"}, "notes_on_the_results": {"notes": ["The bands have a gap of 2.57 eV, against a gap of 2.61 eV without spin–orbit coupling.", "Within 0.3 eV of their top, the valence bands have maxima at a point near k = (0.51, 0.01, 0.82) (2 valleys), at a point near k = (0.53, 0, 1) (2 valleys, 0.02 eV lower), at a point near k = (0.53, 0.31, 0.36) (one valley, 0.10 eV lower) and at the zone-boundary point k = (0.5, 0.5, 0.5) (2 valleys, 0.13 eV lower). Here k is in the reciprocal axes of the conventional cell. Valleys with a barrier of under 15 meV between them count as one. Where two bands cross, the interpolation can make the crossing look like a valley.", "The sums count the calculated bands' states within 1.2 eV of the band edges, with BoltzTraP2's limit on the Fermi function's argument (fd._FD_XMAX) set to 60. For the second set, our script finds the mean squared velocity at each energy in bins of 0.005 meV, on up to eight randomly shifted k-meshes.", "BoltzTraP2 interpolated the bands from 482 k-points that symmetry leaves distinct, and misses further points near the edges by about 1 meV. The crystal's lattice planes lie up to 11.8 Å apart, so each k-point near a band edge was put on a line of 16 across the zone, at right angles to those planes. As a check, the sums were repeated with lines of half as many, and with a Fourier series that is smoother from one line to the next, each time with other random shifts. That changes the given tables of Seebeck coefficients and conductivities by 1% or less, with a coefficient's size taken as at least 86 μV/K and at most 500.", "The values without an axis are for grains of all orientations side by side. It can conduct under 5% as well along c as it does at best, so the coefficient there is of little use.", "The highest power factor is sought among the dopings of 10¹⁷ to 10²¹ per cm³ that give the coefficient the carriers' own sign, and leave the Fermi level within 0.5 eV of the gap. At 600 and 900 K it is still rising at one of those limits."]}, "run_times": {"this_property": ["r²SCAN single point, 2 runs (16 atoms): 15 s (20 k-points) and 26 s (120 k-points) on 4 vCPUs (AMD EPYC).", "r²SCAN single point with band energies (16 atoms, 20 k-points, bands at 64 k-points): 13 s on 16 vCPUs (AMD EPYC).", "r²SCAN single point with band energies (16 atoms, 20 k-points, bands at 27 k-points): 26 s on 4 vCPUs (AMD EPYC).", "r²SCAN+SOC single point with band energies, 3 runs (16 atoms, 20 k-points): from 17 s (bands at 4 k-points) to 2.5 min (bands at 106 k-points) on 16 vCPUs (Intel Xeon), summing to 3.6 min.", "r²SCAN+SOC single point with band energies, 2 runs (16 atoms, 20 k-points, bands at 193 k-points): 1.7 to 2.0 min each on 16 vCPUs (Intel Xeon).", "BoltzTraP2, band interpolation and Boltzmann transport, 3 runs (16 atoms, 18 bands): from 18 s (267 irreducible k-points) to 25 s (482 irreducible k-points) on 4 vCPUs (AMD EPYC), summing to 63 s.", "BoltzTraP2, band interpolation and search for valleys (16 atoms, 18 bands, 102 irreducible k-points): 2 s on 4 vCPUs (AMD EPYC).", "Together these used 2.2 vCPU-hours."]}}